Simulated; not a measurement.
{"formula": "AuZn2Sn4", "space_group": "R-3m", "property": "Mössbauer parameters", "of": {"nucleus": "197Au"}, "method": {"name": "r²SCAN", "program": "dft", "known_error": "Those of linear gold(I) were 11 to 38% too small, and those of square-planar gold(III) up to 1.9 mm/s off, most of all where the measured one is near zero."}, "notes": ["Spin–orbit coupling is left out, which can move the gradients at and beside Au and Sn. In our tests it moved some heavy elements' by next to nothing, and Bi's in Bi₂Se₃ by over half.", "The line was fitted to shifts from −1.47 to +2.45 mm/s, so one outside that range may be further off.", "The remaining notes are on the crystal's structure and ground state.", "r²SCAN puts grey tin, the reference for Sn, about 0.1 eV per atom too far below white tin, the metal (against the real difference in Mehl et al., arXiv:2010.07168). So a metal's formation energy can be about 0.1 eV too high for each Sn atom, as our fit to measured intermetallics also finds, with a wide scatter. That changes its energy above the hull only where elemental Sn is a competing phase."], "structure": {"cell": {"a": 4.526, "c": 27.798}, "sites": [["Au", "3a", 0, 0, 0], ["Zn", "6c", 0, 0, 0.0948], ["Sn", "6c", 0, 0, 0.1981], ["Sn", "6c", 0, 0, 0.3759]], "relaxed_in": "r²SCAN", "starting_structure": "a calculated one from the Alexandria database"}, "values": {"sites": {"Au": {"isomer_shift_mm_per_s": null, "quadrupole_splitting_mm_per_s": 0.04, "Vzz_1e21_V_per_m2": 0.41, "asymmetry": 0, "Vzz_axis": "along c (towards a neighbouring Zn)"}}}, "ground_state": {"method": "r²SCAN", "program": "dft", "energy_above_hull_meV_per_atom": 121, "magnetic_order": "none"}, "notes_on_the_results": {"notes": ["The parameters are for atoms at rest. Velocities are for the γ ray of 77.3 keV. The splitting has the sign of eQVzz, for the ground level's tabulated quadrupole moment Q of +547 mb (Stone, IAEA, INDC(NDS)-0833, 2021).", "At Au the isomer shift comes out as +3.09 mm/s.", "By Löwdin's projections in the DFT code, Au's d orbitals hold 9.61 electrons, and dxy + dx²−y² − (dxz + dyz)/2 − dz² is −0.02, with z along the axis of Vzz. These counts move charge from anions to cations, so they compare only between sites with like neighbours, and to about 0.03 electron. A positive imbalance makes Vzz more positive, but uneven p orbitals, which aren't counted, often outweigh it.", "The isomer shift is against a source in Pt, from the density at the nucleus by a straight line that is fitted to the measured shifts of 12 sites. It misses those by nearly a fifth of their range, so the shift isn't given as a value."]}, "run_times": {"this_property": ["r²SCAN single point with electric field gradients (7 atoms, 2,700 k-points): 81 s on 4 vCPUs (Intel Xeon).", "r²SCAN single point with electric field gradients on a coarser k-mesh as a check (7 atoms, 1,372 k-points): 38 s on 4 vCPUs (Intel Xeon).", "r²SCAN single point (7 atoms, 578 k-points): 27 s on 4 vCPUs (Intel Xeon).", "Together these used 9.7 vCPU-minutes."]}}